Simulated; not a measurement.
{"formula": "Mn2Te3O8", "space_group": "C2/c", "property": "dielectric response", "method": {"name": "r²SCAN+U (U = 1.7 eV on Mn) finite displacements for the vibrations and the Born charges, by forces and Berry phases, and HSE06 perturbation theory for the electronic permittivity, at 0 K, in its magnetic order", "program": "dft", "known_error": "In our tests of this method on magnetic insulators in which HSE06 gave a value, most of them with a U, the electronic permittivity was typically 5% from the measured one (12 crystals, whose mean errors reached 10%), and the static one typically 7% (15, many measured at room temperature, whose mean errors reached 21%)."}, "notes": ["The indices and the reflectance, at normal incidence, hold well below the gap and above the vibrations, and the polarisability is by Clausius and Mossotti's relation. A single permittivity is a mean over directions, and the single index and the reflectance follow from the mean electronic permittivity. The principal indices are listed lowest first, and the birefringence is their spread.", "Tensors have x along a and y in the plane of a and b, and a Born tensor is that of the atom at its site's listed position, with a row for each direction of the field. An element's sites are numbered in the structure's order.", "The listed frequencies are harmonic, at Γ and transverse, with each degenerate set given once. Stability away from Γ wasn't calculated.", "The values leave out spin–orbit coupling.", "The remaining notes are on the crystal's structure and ground state.", "In our tests on oxides, the gap in r²SCAN with a U missed measured ones by 0.5 eV on average, and was about as often too wide as too narrow.", "r²SCAN+U can choose the wrong magnetic order, or give one to a crystal that really has none."], "caution": "Some of these results are doubtful; see the notes after them.", "values": {"static_permittivity": 16.7, "electronic_permittivity": 3.75, "ionic_permittivity": 12.9, "refractive_index": 1.94, "principal_refractive_indices": [1.853, 1.885, 2.064], "birefringence": 0.21, "reflectance_below_the_gap": 0.102, "electronic_polarisability_Å3_per_formula_unit": 23.6, "static_permittivity_tensor": [[23.5, 0, -9.1], [0, 9.3, 0], [-9.1, 0, 17.2]], "electronic_permittivity_tensor": [[3.84, 0, -0.35], [0, 3.43, 0], [-0.35, 0, 3.97]], "born_charges_e": [{"site": "Mn", "mean": 2.49, "tensor": [[2.32, 0.37, -0.02], [0.38, 2.7, 0.08], [0.27, -0.29, 2.45]]}, {"site": "Te1", "mean": 3.69, "tensor": [[5.09, 0, -1.53], [0, 1.34, 0], [-1.27, 0, 4.65]]}, {"site": "Te2", "mean": 3.7, "tensor": [[3.5, 1.6, -0.85], [1.01, 3.5, 0.16], [-0.91, -0.32, 4.11]]}, {"site": "O1", "mean": -1.87, "tensor": [[-2.18, -0.5, -0.44], [-0.2, -1.09, 0.16], [-0.42, -0.4, -2.35]]}, {"site": "O2", "mean": -2.26, "tensor": [[-2.62, 1.1, 1.58], [0.09, -1.86, -0.77], [0.99, -1.05, -2.3]]}, {"site": "O3", "mean": -1.81, "tensor": [[-1.17, -0.37, -0.02], [-0.61, -1.83, -0.6], [-0.48, -0.21, -2.42]]}, {"site": "O4", "mean": -2.1, "tensor": [[-2.4, -0.2, 0.51], [-0.25, -2.09, 0.32], [1.19, 0.28, -1.81]]}], "infrared_active_frequencies_cm-1": [57, 76, 96, 98, 110, 128, 128, 139, 150, 158, 162, 190, 199, 213, 225, 241, 261, 271, 284, 323, 342, 359, 376, 386, 438, 441, 484, 493, 519, 588, 636, 660, 693, 718, 734, 745], "permittivity_that_each_adds": [0.07, 0.16, 1.33, 0.0, 1.35, 1.55, 0.09, 0.16, 0.43, 1.56, 0.2, 0.28, 2.4, 0.07, 0.26, 0.32, 0.31, 0.4, 0.2, 0.01, 0.35, 0.18, 0.09, 0.02, 0.1, 0.1, 0.13, 0.13, 0.3, 0.02, 0.05, 0.05, 0.21, 0.01, 0.01, 0.02], "other_optical_frequencies_cm-1": [51, 54, 72, 103, 105, 108, 116, 125, 138, 148, 166, 173, 184, 195, 218, 226, 238, 252, 256, 279, 287, 298, 304, 335, 341, 393, 393, 447, 471, 506, 515, 559, 617, 626, 627, 684, 716, 744, 755], "highest_polar_longitudinal_frequency_cm-1": 768}, "structure": {"cell": {"a": 12.933, "b": 5.411, "c": 11.917, "beta": 97.97}, "sites": [["Mn", "8f", 0.2294, 0.1991, 0.3511], ["Te", "4e", 0, 0.8606, 0.25], ["Te", "8f", 0.1378, 0.1878, 0.0573], ["O", "8f", 0.0762, 0.0756, 0.3528], ["O", "8f", 0.1157, 0.113, 0.6416], ["O", "8f", 0.1967, 0.3598, 0.1874], ["O", "8f", 0.239, 0.4848, 0.9722]], "relaxed_in": "r²SCAN+U (U = 1.7 eV on Mn)", "starting_structure": "a calculated one from the Materials Project"}, "ground_state": {"method": "r²SCAN+U", "program": "dft", "energy_above_hull_meV_per_atom": 0, "magnetic_order": "antiferromagnetic"}, "notes_on_the_results": {"notes": ["Perturbation theory here doesn't take r²SCAN with spin, so the electronic permittivity is HSE06's, on the same structure. The field's k-mesh was a little too coarse. So HSE06's response is corrected by half of the change that PBEsol+U shows from that mesh to a converged one, since HSE06's electronic permittivity changed by about that share in our tests. Uncorrected, the mean electronic permittivity is 3.73.", "Of the 12.9 that the ions add to the mean permittivity, 2.40 comes from the vibration at 199 cm⁻¹ (kinetic energy 42% O, 36% Mn and 23% Te), 1.56 from that at 158 cm⁻¹ (70% O and 24% Te) and 1.55 from that at 128 cm⁻¹ (56% Te, 26% O and 17% Mn). The lowest vibration that adds 0.1 or more is at 76 cm⁻¹ (73% Te and 26% O), and adds 0.16. The polar vibrations' mean frequency, weighted by what each adds and taken over inverse squares, is 148 cm⁻¹.", "The lowest optical vibration's kinetic energy is 64% Te, 20% O and 16% Mn, and the highest one's 89% O.", "The structure's symmetry forbids piezoelectricity.", "For comparison, the crystal was relaxed again and calculated wholly in PBEsol, with a U of 3.9 eV on Mn. Its volume there is 1.1% smaller. Its gap on the k-mesh is then 2.70 eV. That gives a mean electronic permittivity of 4.33 and a static one of 17.1, with the lowest vibration at 52 cm⁻¹. That relaxation, and any run in PBEsol with phonons or Berry phases, count in this record's times, but not in its values."]}, "run_times": {"this_property": ["r²SCAN+U finite-difference Γ-point phonons with their ground state (52 atoms, 24 k-points, spin-polarised): 2.0 h on 16 vCPUs (AMD EPYC).", "r²SCAN+U single point with Berry-phase polarisation, 29 runs (52 atoms, 54 k-points, spin-polarised): 6.0 to 15 min each on 32 vCPUs, summing to 5.4 h.", "r²SCAN+U single point with Berry-phase polarisation, 11 runs (52 atoms, 54 k-points, spin-polarised): 83 to 85 s each on one H100 GPU, summing to 15 min.", "HSE06 single point (52 atoms, 8 k-points, spin-polarised): 2.9 min on 16 vCPUs (Intel Xeon).", "HSE06 DFPT permittivity and Born charges with their ground state (52 atoms, 8 k-points, spin-polarised): 15 h on 32 vCPUs (AMD EPYC).", "PBEsol+U single point, 2 runs (52 atoms, spin-polarised): 49 s (12 k-points) and 82 s (48 k-points) on 4 vCPUs.", "PBEsol+U single point (52 atoms, 60 k-points, spin-polarised): 42 s on 16 vCPUs (Intel Xeon).", "PBEsol+U single point with band energies, 3 runs (52 atoms, spin-polarised): from 5 s (48 k-points, bands at 46 k-points) to 6 s (48 k-points, bands at 71 k-points) on one H100 GPU, summing to 16 s.", "PBEsol+U single point with band energies, 5 runs (52 atoms, spin-polarised): from 36 s (48 k-points, bands at 9 k-points) to 1.9 min (60 k-points, bands at 47 k-points) on 16 vCPUs (AMD EPYC), summing to 5.5 min.", "PBEsol+U DFPT permittivity and Born charges with their ground state (52 atoms, 8 k-points, spin-polarised): 1.8 min on one H100 GPU.", "PBEsol+U DFPT permittivity and Born charges with their ground state (52 atoms, 24 k-points, 64-point k-mesh for the field's response in a reduced basis, spin-polarised): 14 min on 32 vCPUs (AMD EPYC).", "PBEsol+U relaxation (52 atoms, 12 k-points, spin-polarised, 8 steps): 37 s on 16 vCPUs (AMD EPYC).", "PBEsol+U DFPT Γ-point phonons, permittivity and Born charges with their ground state (52 atoms, 24 k-points, 64-point k-mesh for the field's response in a reduced basis, spin-polarised): 2.2 h on 32 vCPUs (AMD EPYC).", "Together these used 751 vCPU-hours and 17 min of an H100."]}}